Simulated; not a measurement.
{"formula": "OsTe2", "space_group": "Pa-3", "property": "relaxed structure and ground state", "method": {"name": "LDA", "program": "dft", "in_general": "The crystal is relaxed with density functional theory in a plane-wave PAW code, using LDA, the local density approximation, with spin. DFT starts from a learned potential's guess (PET-MAD or PET-OMat) where that lies near the starting structure, and from the starting structure too where the guess goes far. A few collinear magnetic orders are tried wherever a moment survives, and the relaxation keeps the starting symmetry unless such an order lowers it. All this is at 0 K, for perfectly ordered crystals, without zero-point energy, spin–orbit coupling, a Hubbard U or long-range dispersion forces.", "caveats": ["Its PAW files were made for PBE, and in tests two programs' LDA formation energies typically differed by 0.01 eV per atom, and by 0.02 in oxides."]}, "values": {"volume_Å3_per_atom": 21.43, "density_g_per_cm3": 11.51, "formation_energy_eV_per_atom": -0.109, "band_gap_eV": 0.0, "magnetic_order": "none"}, "structure": {"cell": {"a": 6.359}, "sites": [["Os", "4a", 0, 0, 0], ["Te", "8c", 0.3718, 0.3718, 0.3718]], "relaxed_in": "LDA", "starting_structure": "a measured one from the Crystallography Open Database", "before_relaxation": {"space_group": "Pa-3", "cell": {"a": 6.397}, "sites": [["Os", "4a", 0, 0, 0], ["Te", "8c", 0.3729, 0.3729, 0.3729]]}}, "measured": ["Measured at an unlisted temperature: a = 6.397 Å (Stingl et al., Zeitschrift für Kristallographie 202, 163, 1992; COD 8104490). The relaxed volume is 1.8% smaller. In the measured cell, the relaxed fractional coordinates put every atom within 0.02 Å of its measured place."], "notes_on_the_results": {"notes": ["Relaxed OsTe₂: space group Pa-3, 12 atoms in the primitive cell, 21.43 Å³ per atom, 11.51 g/cm³", "Neighbours: Os has 6 Te at 2.63 Å [OsTe₆ octahedron, angles 84 to 96°]. Te has 3 Os at 2.63 Å and 1 Te at 2.82 Å.", "Formation energy: −0.109 eV per atom, from hcp Os (space group P6_3/mmc) and trigonal Te (space group P3_121).", "Magnetism: no moments. No lower state came from starting with parallel spins.", "Band gap (LDA): none, as the valence and conduction bands overlap, by at least 0.22 eV. The density of states at the Fermi level, averaged over about 0.1 eV, is 0.07 per eV per atom."]}, "run_times": {"this_calculation": ["LDA single point, 5 runs (12 atoms): from 6 s (128 k-points, light settings) to 12 s (432 k-points) on 4 vCPUs (AMD EPYC), summing to 43 s.", "LDA relaxation (12 atoms, 250 k-points, 6 steps): 22 s on 4 vCPUs (AMD EPYC).", "LDA single point with band energies, 2 runs (12 atoms, 250 k-points): 10 s (bands at 9 k-points) and 24 s (bands at 60 k-points) on 4 vCPUs (AMD EPYC).", "LDA single point with band energies (12 atoms, 250 k-points, bands at 196 k-points): 15 s on 16 vCPUs (AMD EPYC).", "Together these used 11 vCPU-minutes."]}}